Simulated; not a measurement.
{"material": "amorphous P₁₀Se₇₇S₁₃", "nominal_atomic_percent": {"P": 10.0, "S": 13.0, "Se": 77.0}, "how_its_cells_were_made": "A learned potential (a NEP) cooled 6 melts of about 100 atoms (starting temperature 1200 K) at 0.7 K/ps, under 0.3 GPa, and another, PET-MAD, annealed them. VASP, in r²SCAN+rVV10 without spin, then relaxed each glass's atoms and volume at 0 K. The melts were cooled under a load, which was chosen to bring six trial glasses near their measured densities. So fast a quench leaves more disorder than a real glass has, and the composition may really crystallise or unmix.", "cell": "Number 5 of 6. One cell's values scatter about the glass's.", "atoms_in_the_cell": {"P": 10, "S": 13, "Se": 77}, "structure": {"method": "A learned potential's quench, last relaxed in r²SCAN+rVV10 by our DFT code.", "cubic_cell_side_angstrom": 14.434, "positions_angstrom": {"P": [[7.15, 12.06, 7.86], [13.1, 9.05, 11.76], [1.0, 14.29, 4.91], [8.9, 2.43, 3.38], [11.29, 14.36, 5.52], [6.26, 9.52, 1.28], [12.1, 3.11, 6.03], [9.36, 12.37, 7.36], [6.1, 11.32, 11.17], [3.1, 10.81, 0.12]], "S": [[7.29, 1.38, 3.58], [12.78, 1.15, 6.47], [2.35, 13.6, 8.67], [12.97, 1.7, 0.64], [1.29, 11.51, 0.97], [14.35, 9.95, 0.8], [5.83, 3.13, 6.32], [5.79, 1.59, 14.41], [4.53, 1.21, 1.51], [0.7, 12.37, 5.89], [1.63, 1.24, 12.92], [1.02, 9.39, 7.55], [10.12, 11.03, 6.18]], "Se": [[12.13, 7.74, 10.16], [10.08, 3.23, 6.79], [13.28, 4.49, 7.32], [0.26, 0.55, 1.29], [11.4, 2.11, 10.68], [3.58, 7.31, 12.16], [4.29, 6.51, 2.49], [3.88, 12.93, 14.09], [2.79, 13.52, 3.74], [7.68, 5.5, 2.56], [10.41, 10.46, 1.97], [7.8, 0.54, 0.15], [3.88, 4.78, 9.66], [11.82, 8.14, 13.45], [2.79, 6.84, 9.98], [7.06, 3.61, 8.03], [6.15, 10.98, 6.15], [13.29, 4.81, 12.36], [10.25, 12.91, 9.39], [9.23, 8.5, 2.53], [6.9, 13.36, 11.66], [3.86, 10.98, 10.78], [0.91, 4.6, 2.14], [2.21, 2.94, 3.36], [13.55, 12.54, 7.36], [0.97, 4.22, 6.34], [9.86, 5.39, 9.33], [3.19, 4.33, 14.34], [3.29, 11.57, 8.6], [7.27, 10.41, 9.44], [6.51, 9.96, 12.74], [4.5, 2.92, 3.05], [9.59, 5.29, 1.2], [12.1, 10.68, 3.55], [4.5, 14.26, 5.27], [2.41, 7.8, 3.06], [9.39, 0.19, 6.8], [13.95, 13.76, 3.21], [13.65, 8.26, 6.77], [6.71, 6.31, 10.98], [8.94, 7.0, 10.71], [12.98, 6.2, 14.17], [5.98, 2.35, 9.83], [13.94, 5.55, 3.75], [10.86, 1.12, 3.57], [2.62, 13.84, 12.26], [5.29, 7.54, 0.62], [6.26, 12.88, 4.72], [3.15, 9.4, 4.6], [2.71, 8.33, 6.69], [4.36, 4.82, 6.08], [2.0, 6.21, 13.5], [2.16, 3.16, 9.73], [8.78, 4.48, 4.43], [9.49, 2.95, 1.13], [12.48, 3.62, 3.82], [9.45, 6.19, 7.03], [6.13, 7.79, 7.52], [3.21, 2.82, 12.55], [12.09, 9.11, 8.24], [7.53, 2.78, 11.48], [11.62, 0.3, 13.96], [7.42, 12.76, 13.96], [0.75, 9.12, 11.99], [12.34, 11.18, 11.75], [8.41, 8.25, 7.12], [4.54, 10.87, 1.97], [12.51, 0.26, 11.84], [1.92, 2.43, 7.5], [0.34, 13.34, 9.38], [7.16, 9.25, 3.37], [10.14, 11.07, 10.89], [6.71, 4.67, 12.65], [5.58, 6.7, 5.47], [11.13, 3.7, 12.28], [6.4, 13.91, 8.57], [13.8, 9.21, 2.79]]}}, "density": {"method": "The volume that VASP's r²SCAN+rVV10 gave after the learned potential's quench.", "known_error": "It was about 4% under the measured density in 32 chalcogenide glasses and films.", "g_per_cm3": 3.76}, "thermal_conductivity": {"method": "Calculated by the harmonic theory of Allen and Feldman, in r²SCAN+rVV10 without spin, by our plane-wave PAW DFT code. That relaxed the cell's atoms again at its volume, to 0.003 eV/Å, and found its force constants by perturbation theory, at 300 eV and Γ. They were interpolated to 4×4×4 wavevectors, with the long-ranged forces of the Born charges. A mode's diffusivity sums its couplings to the others by the heat flux, and we gave that sum's delta function a Gaussian's standard deviation of 0.4 meV, which is four spacings of the lower half of the modes. The modes have Bose–Einstein statistics, and the structure is frozen at every temperature. Anharmonicity, the long free paths of sound waves, any electrons' heat and a film's interfaces are left out.", "known_error": "It usually reads low, and it failed its check on changes. For about 35 chalcogenide glasses and films at room temperature, it gave a median of about 0.75 of the measured value, and 0.6 to 1.15 for eight in ten. Most bulk selenides read about 0.7, as did Ge₂Sb₂Te₅, the best-measured film, while one laboratory's films and two Te-rich glasses mostly read high. It followed the changes among bulk Ge–Ga–Se glasses, but among like tellurides it did worse than assuming none. Other temperatures are unchecked, and many such glasses soften or crystallise below 600 K.", "at_300_k_w_per_m_k": 0.128, "along_x_y_and_z_at_300_k_w_per_m_k": [0.145, 0.113, 0.127], "by_temperature_w_per_m_k": {"100 K": 0.119, "150 K": 0.124, "200 K": 0.126, "250 K": 0.128, "300 K": 0.128, "400 K": 0.129, "500 K": 0.129, "600 K": 0.129}}, "dielectric_response": {"method": "Perturbation theory in r²SCAN+rVV10 by our DFT code, on one shifted k-point, with the ions' part from the harmonic modes at Γ. One soft mode can dominate that part in a cell.", "known_error": "These weren't checked against measurements, and defect levels in a quenched cell's gap can inflate them. In 99 chalcogenide cells the electronic constant was a median 6% above that of a method in VASP, and the static one 9%.", "electronic_dielectric_constant": 7.02, "static_dielectric_constant": 8.4, "mean_born_charges_e": {"P": 1.82, "S": -0.44, "Se": -0.16}}, "run_times": ["r²SCAN+rVV10 relaxation, perturbation theory with a field and Allen–Feldman sums in our DFT code (100 atoms): 1,163 s on 16 vCPUs (AMD EPYC)."]}